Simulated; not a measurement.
{"formula": "Sc3CuSi3", "space_group": "C2/m", "property": "plasma frequency and Fermi velocity", "method": {"name": "r²SCAN", "program": "The DFT code and BoltzTraP2 26.3.1", "known_error": "In our tests on 28 metals, its plasma frequencies missed the measured ones by 13% in the median and were mostly too high, most of all in the magnets Fe and FeSn, at 1.7 and 2.6 times the measured."}, "notes": ["BoltzTraP2 interpolated the bands from 5968 irreducible k-points. The sums over the Fermi surface are at 300 K, without spin–orbit coupling. The plasma frequency is Drude's, unscreened. All electrons are taken to have one mean free path λ, which isn't calculated. Correlations that make electrons heavier are left out."], "structure": {"cell": {"a": 9.844, "b": 4, "c": 12.867, "beta": 110.26}, "sites": [["Sc", "4i", 0.0279, 0, 0.3785], ["Sc", "4i", 0.1026, 0, 0.9233], ["Sc", "4i", 0.2413, 0, 0.2229], ["Cu", "4i", 0.2582, 0, 0.6015], ["Si", "4i", 0.3699, 0, 0.4528], ["Si", "4i", 0.3834, 0, 0.9241], ["Si", "4i", 0.4673, 0, 0.7679]], "relaxed_in": "r²SCAN", "starting_structure": "a calculated one from the Alexandria database"}, "values": {"plasma_frequency_eV": 2.06, "rms_fermi_velocity_1e5_m_per_s": 2.63, "resistivity_times_mean_free_path_1e-16_ohm_m2": 34.5, "lowest_plasma_frequency_eV": 1.63, "highest_plasma_frequency_eV": 2.58, "resistivity_times_mean_free_path_along_best_axis_1e-16_ohm_m2": 21.8, "resistivity_times_mean_free_path_along_worst_axis_1e-16_ohm_m2": 50.6}, "ground_state": {"method": "r²SCAN", "program": "dft", "energy_above_hull_meV_per_atom": 13, "magnetic_order": "none"}, "notes_on_the_results": {"notes": ["The plasma frequency is 2.58 eV at 5° from c, 1.83 at 5° from the normal to the bc plane and 1.63 along b, with a root mean square of 2.06. On their own k-mesh, these sums have 0.40 states per eV and atom at the Fermi level.", "The resistivity times λ is 21.8 × 10⁻¹⁶ Ω m² along c, 46.9 normal to the bc plane and 50.6 along b, with a harmonic mean of 34.5."]}, "run_times": {"this_property": ["r²SCAN single point with band energies, 14 runs (14 atoms, 225 k-points): from 13 s (bands at 111 k-points) to 53 s (bands at 1,193 k-points) on 16 vCPUs (AMD EPYC), summing to 8.2 min.", "BoltzTraP2, band interpolation and Boltzmann transport, 4 runs (14 atoms, 7 bands): from 4 s (111 irreducible k-points) to 17 s (2,018 irreducible k-points) on 4 vCPUs (AMD EPYC), summing to 30 s.", "BoltzTraP2, band interpolation and Boltzmann transport (14 atoms, 7 bands, 5,968 irreducible k-points): 89 s on 32 vCPUs (AMD EPYC).", "Together these used 3.0 vCPU-hours."]}}